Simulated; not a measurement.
{"material": "amorphous Ta₀.₇Si₀.₃O₂.₃₅ on InGaAs₂", "family": "amorphous insulators on silicon, germanium and other cubic channels", "design": {"channel": "InGaAs2", "host": "Ta", "guest": "Si", "share": 0.3, "nitrogen": 0}, "what": "one periodic stack of amorphous Ta₀.₇Si₀.₃O₂.₃₅ and InGaAs₂(001), with two interfaces", "formula": "Ga24In24Ta30As40O113Si13", "method": "A stack is periodic, with two abrupt interfaces on InGaAs₂(001), and has no native oxide, interlayer, hydrogen or fixed charge. Both of the channel's faces end in Ga and In. The insulator has just enough extra anions to take the electrons of the faces' cut bonds. The channel is an unstrained, ordered cell of eight atoms, and not a random alloy. The insulator was melted and quenched between the faces by the learned potential PET-MAD, with every mass set to 25 u, under restraints that keep the channel whole, its back bonds free of anions, the anions apart and the film unpolarised. Then r²SCAN relaxed it for up to about eight steps at one k-point, with the channel's inner planes held, and lined up the two sides by the potentials at their atoms. The insulator's edges are medians over 6 cells of the glass alone, which PET-MAD quenched and r²SCAN relaxed. They are from PBE0 with 1/ε∞ of exact exchange, in one snapshot of PET-MAD's zero-point and 300 K vibrations. The channel's edges are HSE06's at r²SCAN's lattice, with the valence edge raised as spin–orbit coupling raises r²SCAN's. The code is our DFT code, but for the channel's lattice and spin–orbit shift and the glass's ε∞, which are VASP's.", "check_against_measurements": {"summary": "This method failed its check, against internal photoemission from one group on 12 channels and photoemission from seven groups on silicon. Between channels, a change in the insulator's conduction edge over the channel's valence edge was 0.68 eV off (root mean square), where 0.5 was allowed and predicting no change gives 0.70. A change of insulator was 0.69 eV off for electrons, against 0.64, and 0.87 for holes, against 0.92. Without silica, both were about twice as far off as predicting no change. Against internal photoemission, the conduction edges of insulators other than silica lay 0.5 eV too low on silicon, on average, and 0.5 eV too high on germanium. Barriers for holes were 0.7 eV too high on average, and Al₂O₃'s and HfO₂'s on silicon 0.9 to 2.3 eV too high. Nine of the alloy channels weren't compared, SiGe among them. The channel's gap, which the barrier for electrons subtracts, is unchecked, as are the density, the permittivity and the bonds.", "properties": {}}, "caveats": ["The potential feels no long-range field, and it sets where the ions near the interface end up, and so the interface's dipole. Melting eight pairs again in r²SCAN moved their mean barriers by up to 0.7 eV, and the standard errors leave that out.", "A stack has a gap if r²SCAN gives it over 0.3 eV at its one k-point. The others are averaged in, and the mean is unsound if they are the majority.", "By our own rule, a cell is partly crystallised if its cations' strongest Bragg peak is over half a perfect crystal's. Glassy ones have 0.15 to 0.4 of it, and some lie between.", "The hybrid's gaps of these glasses can miss those of real films by about 2 eV either way. Silica's is 9.9 eV against a measured 8.9 (Afanas'ev and Stesmans, 2000)."], "this_stack": {"electron_barrier_ev": 1.989, "hole_barrier_ev": 3.675, "r2scan_gap_at_one_k_point_ev": 1.444}, "mean_of_all_stacks": {"electron_barrier_ev": 2.303, "hole_barrier_ev": 3.362, "percent_with_a_gap": 100.0}, "partly_crystallised": false, "strongest_bragg_peak_of_the_cations": 0.185, "mean_atom_of_the_channel_faces": {"bonds_to_insulator_anions": 2.25, "bonds_to_insulator_cations": 0.125, "bonds_along_the_face": 0.0, "share_with_under_four_bonds": 0.0}, "largest_force_left_ev_angstrom": 0.323, "quench_ps": 13.8, "structure_from_learned_potential": {"lattice_angstrom": [[11.782, 0.0, 0.0], [0.0, 11.782, 0.0], [0.0, 0.0, 34.458]], "sites_fractional": [["Ga", 0.0293, 0.0274, 0.4341], ["In", 0.2785, 0.298, 0.4271], ["Ga", 0.017, 0.5334, 0.4182], ["In", 0.2548, 0.7624, 0.4133], ["Ga", 0.5061, 0.0265, 0.4293], ["In", 0.7156, 0.2304, 0.4278], ["Ga", 0.509, 0.5134, 0.4199], ["In", 0.7243, 0.7194, 0.4325], ["As", 0.115, 0.3798, 0.3838], ["As", 0.3858, 0.1415, 0.3855], ["As", 0.1125, 0.8974, 0.383], ["As", 0.3923, 0.6328, 0.3778], ["As", 0.6156, 0.3727, 0.3815], ["As", 0.8853, 0.1274, 0.3914], ["As", 0.6142, 0.8794, 0.3912], ["As", 0.8802, 0.6437, 0.3824], ["Ga", 0.9973, 0.2489, 0.3435], ["In", 0.2568, 0.0109, 0.3415], ["Ga", 0.0021, 0.7598, 0.3411], ["In", 0.2511, 0.5018, 0.3404], ["Ga", 0.502, 0.2529, 0.3399], ["In", 0.7533, 0.0, 0.3453], ["Ga", 0.508, 0.7606, 0.3409], ["In", 0.754, 0.5026, 0.3419], ["As", 0.1151, 0.125, 0.2992], ["As", 0.385, 0.375, 0.2992], ["As", 0.1151, 0.625, 0.2992], ["As", 0.385, 0.875, 0.2992], ["As", 0.6151, 0.125, 0.2992], ["As", 0.885, 0.375, 0.2992], ["As", 0.6151, 0.625, 0.2992], ["As", 0.885, 0.875, 0.2992], ["Ga", 0.0, 0.0, 0.2564], ["In", 0.25, 0.25, 0.2564], ["Ga", 0.0, 0.5, 0.2564], ["In", 0.25, 0.75, 0.2564], ["Ga", 0.5, 0.0, 0.2564], ["In", 0.75, 0.25, 0.2564], ["Ga", 0.5, 0.5, 0.2564], ["In", 0.75, 0.75, 0.2564], ["As", 0.1151, 0.375, 0.2137], ["As", 0.385, 0.125, 0.2137], ["As", 0.1151, 0.875, 0.2137], ["As", 0.385, 0.625, 0.2137], ["As", 0.6151, 0.375, 0.2137], ["As", 0.885, 0.125, 0.2137], ["As", 0.6151, 0.875, 0.2137], ["As", 0.885, 0.625, 0.2137], ["Ga", 0.0, 0.25, 0.171], ["In", 0.25, 0.0, 0.171], ["Ga", 0.0, 0.75, 0.171], ["In", 0.25, 0.5, 0.171], ["Ga", 0.5, 0.25, 0.171], ["In", 0.75, 0.0, 0.171], ["Ga", 0.5, 0.75, 0.171], ["In", 0.75, 0.5, 0.171], ["As", 0.1151, 0.125, 0.1282], ["As", 0.385, 0.375, 0.1282], ["As", 0.1151, 0.625, 0.1282], ["As", 0.385, 0.875, 0.1282], ["As", 0.6151, 0.125, 0.1282], ["As", 0.885, 0.375, 0.1282], ["As", 0.6151, 0.625, 0.1282], ["As", 0.885, 0.875, 0.1282], ["Ga", 0.0011, 0.9938, 0.0812], ["In", 0.2479, 0.2486, 0.0839], ["Ga", 0.0007, 0.4959, 0.0847], ["In", 0.2393, 0.7592, 0.083], ["Ga", 0.5096, 0.9859, 0.0866], ["In", 0.7493, 0.2534, 0.0847], ["Ga", 0.4929, 0.5071, 0.0856], ["In", 0.7521, 0.7492, 0.0855], ["As", 0.1282, 0.3884, 0.0419], ["As", 0.3906, 0.1059, 0.0453], ["As", 0.1181, 0.8795, 0.0345], ["As", 0.3748, 0.6306, 0.0397], ["As", 0.6195, 0.3959, 0.0454], ["As", 0.8858, 0.1346, 0.0401], ["As", 0.6277, 0.8763, 0.0413], ["As", 0.8755, 0.6161, 0.0418], ["Ga", 0.0081, 0.2729, 0.9996], ["In", 0.3534, 0.0009, 0.9796], ["Ga", 0.9908, 0.7375, 0.9993], ["In", 0.233, 0.53, 0.9884], ["Ga", 0.498, 0.2585, 0.0145], ["In", 0.7296, 0.0388, 0.995], ["Ga", 0.513, 0.7391, 0.9997], ["In", 0.7326, 0.5266, 0.9902], ["O", 0.95, 0.3919, 0.97], ["Ta", 0.3675, 0.4455, 0.5045], ["O", 0.524, 0.9705, 0.8041], ["O", 0.7869, 0.0207, 0.8135], ["Ta", 0.3106, 0.5017, 0.744], ["Si", 0.783, 0.9403, 0.6681], ["O", 0.3095, 0.4283, 0.5558], ["O", 0.235, 0.9358, 0.6524], ["O", 0.2048, 0.9573, 0.9526], ["O", 0.1525, 0.0981, 0.5404], ["O", 0.9989, 0.0587, 0.758], ["Ta", 0.7474, 0.6886, 0.7892], ["O", 0.7471, 0.3242, 0.476], ["O", 0.5942, 0.1909, 0.8957], ["O", 0.9538, 0.7392, 0.8938], ["Ta", 0.6298, 0.5219, 0.5558], ["O", 0.2133, 0.2637, 0.836], ["Si", 0.3264, 0.3289, 0.9464], ["Ta", 0.8579, 0.4102, 0.4977], ["Ta", 0.3812, 0.0413, 0.7917], ["O", 0.9175, 0.6732, 0.5669], ["Si", 0.9024, 0.8466, 0.9188], ["O", 0.389, 0.1043, 0.8436], ["O", 0.4513, 0.4314, 0.7116], ["Ta", 0.9389, 0.5246, 0.5889], ["O", 0.8245, 0.2081, 0.7594], ["Si", 0.5315, 0.9219, 0.9333], ["O", 0.7147, 0.2679, 0.6165], ["O", 0.4464, 0.0296, 0.9258], ["O", 0.101, 0.5163, 0.5844], ["Ta", 0.689, 0.2492, 0.9358], ["Si", 0.5297, 0.9796, 0.6405], ["O", 0.3171, 0.745, 0.6157], ["O", 0.237, 0.383, 0.6233], ["O", 0.0246, 0.3848, 0.8199], ["O", 0.7145, 0.6736, 0.8886], ["Ta", 0.1015, 0.0517, 0.9318], ["Ta", 0.6727, 0.9342, 0.7852], ["O", 0.8541, 0.9131, 0.6281], ["O", 0.5839, 0.79, 0.7578], ["O", 0.444, 0.3702, 0.923], ["O", 0.9794, 0.9623, 0.916], ["O", 0.2502, 0.9292, 0.5768], ["O", 0.6043, 0.1953, 0.9811], ["Ta", 0.4805, 0.2971, 0.7414], ["O", 0.3881, 0.4409, 0.4458], ["O", 0.5394, 0.0912, 0.6134], ["O", 0.6273, 0.6929, 0.659], ["O", 0.9839, 0.9232, 0.4722], ["Ta", 0.1537, 0.3511, 0.7934], ["O", 0.9408, 0.4303, 0.6354], ["Ta", 0.523, 0.4725, 0.8238], ["O", 0.4012, 0.5246, 0.7989], ["O", 0.5572, 0.6421, 0.5855], ["O", 0.3607, 0.9097, 0.7559], ["O", 0.9661, 0.2802, 0.4975], ["O", 0.8163, 0.7567, 0.4837], ["O", 0.5894, 0.3742, 0.562], ["Ta", 0.2888, 0.0915, 0.6661], ["Ta", 0.9412, 0.7981, 0.604], ["O", 0.2238, 0.3219, 0.4849], ["O", 0.8187, 0.4764, 0.8528], ["O", 0.2171, 0.4078, 0.9454], ["Ta", 0.4395, 0.787, 0.7356], ["O", 0.7859, 0.8791, 0.8953], ["O", 0.8624, 0.6651, 0.8245], ["Ta", 0.4826, 0.1402, 0.5068], ["O", 0.7383, 0.5029, 0.6768], ["O", 0.4424, 0.7781, 0.683], ["O", 0.0403, 0.2579, 0.8871], ["O", 0.3682, 0.311, 0.9903], ["O", 0.3809, 0.5758, 0.9459], ["O", 0.5952, 0.1333, 0.457], ["O", 0.8837, 0.6778, 0.6402], ["O", 0.7452, 0.5234, 0.5185], ["O", 0.8315, 0.0553, 0.6871], ["O", 0.4977, 0.5245, 0.5177], ["Ta", 0.7464, 0.1647, 0.7159], ["Si", 0.1915, 0.41, 0.5797], ["Ta", 0.5759, 0.2372, 0.5946], ["O", 0.7916, 0.8345, 0.7701], ["Ta", 0.5152, 0.5204, 0.9302], ["O", 0.3721, 0.105, 0.5462], ["O", 0.5261, 0.5389, 0.8758], ["O", 0.6736, 0.8068, 0.8302], ["O", 0.4327, 0.0213, 0.672], ["Si", 0.1204, 0.1844, 0.8588], ["O", 0.3146, 0.2151, 0.9189], ["O", 0.2495, 0.5584, 0.4988], ["O", 0.9189, 0.4226, 0.5504], ["O", 0.7951, 0.144, 0.949], ["O", 0.6353, 0.5748, 0.8041], ["O", 0.4209, 0.5505, 0.6431], ["O", 0.9296, 0.8809, 0.5551], ["Ta", 0.9005, 0.1215, 0.7997], ["O", 0.4501, 0.8454, 0.9642], ["O", 0.8982, 0.814, 0.9642], ["O", 0.1043, 0.2474, 0.7563], ["O", 0.4278, 0.0164, 0.4753], ["O", 0.4724, 0.3228, 0.6247], ["O", 0.8471, 0.571, 0.9411], ["O", 0.5973, 0.1588, 0.5441], ["O", 0.7968, 0.8255, 0.6926], ["O", 0.6463, 0.4146, 0.9485], ["Ta", 0.3601, 0.4038, 0.6571], ["O", 0.2599, 0.1263, 0.6127], ["Si", 0.6812, 0.8056, 0.8778], ["O", 0.127, 0.312, 0.556], ["O", 0.7738, 0.6349, 0.7371], ["O", 0.8544, 0.2408, 0.8331], ["Ta", 0.1126, 0.2253, 0.5074], ["O", 0.9892, 0.494, 0.8989], ["O", 0.5594, 0.8455, 0.8945], ["O", 0.6717, 0.0357, 0.7436], ["O", 0.4357, 0.2877, 0.4984], ["O", 0.8144, 0.2816, 0.6846], ["O", 0.8099, 0.3193, 0.9062], ["O", 0.2588, 0.7697, 0.4721], ["O", 0.075, 0.1681, 0.9661], ["O", 0.2219, 0.0679, 0.7805], ["O", 0.0385, 0.1191, 0.8283], ["O", 0.1753, 0.0915, 0.7061], ["Si", 0.2575, 0.0651, 0.569], ["O", 0.5998, 0.2353, 0.71], ["Ta", 0.9465, 0.8096, 0.506], ["Ta", 0.9139, 0.3507, 0.8676], ["O", 0.1734, 0.0822, 0.884], ["O", 0.0956, 0.8051, 0.613], ["Ta", 0.7912, 0.3899, 0.6455], ["O", 0.1739, 0.501, 0.7725], ["O", 0.0649, 0.7014, 0.5046], ["O", 0.2509, 0.478, 0.695], ["Ta", 0.4388, 0.2062, 0.8822], ["Si", 0.2306, 0.8523, 0.6156], ["O", 0.5622, 0.3585, 0.7813], ["Ta", 0.8602, 0.6098, 0.8804], ["O", 0.7587, 0.4965, 0.5971], ["O", 0.1135, 0.1326, 0.46], ["O", 0.6504, 0.967, 0.6618], ["O", 0.4367, 0.1452, 0.758], ["O", 0.5058, 0.8653, 0.6165], ["O", 0.6159, 0.5934, 0.444], ["O", 0.9328, 0.4938, 0.4611], ["O", 0.3511, 0.66, 0.744], ["O", 0.3226, 0.3427, 0.764], ["O", 0.5928, 0.6285, 0.9683], ["O", 0.3435, 0.2436, 0.6811], ["Si", 0.1793, 0.6625, 0.4808], ["Ta", 0.7636, 0.6691, 0.6822], ["O", 0.1332, 0.6248, 0.4367], ["Si", 0.1248, 0.1086, 0.7497], ["O", 0.0613, 0.6, 0.9686], ["Ta", 0.4734, 0.7045, 0.6296], ["Si", 0.9732, 0.5086, 0.9473], ["O", 0.462, 0.3278, 0.8487], ["O", 0.6485, 0.9493, 0.9532]]}, "structure_after_r2scan": {"lattice_angstrom": [[11.782, 0.0, 0.0], [0.0, 11.782, 0.0], [0.0, 0.0, 34.458]], "sites_fractional": [["Ga", 0.0316, 0.0202, 0.4349], ["In", 0.277, 0.293, 0.4282], ["Ga", 0.0176, 0.5254, 0.4178], ["In", 0.255, 0.7581, 0.4146], ["Ga", 0.5041, 0.021, 0.4283], ["In", 0.7166, 0.2264, 0.4284], ["Ga", 0.507, 0.5114, 0.4218], ["In", 0.7214, 0.7137, 0.4347], ["As", 0.1159, 0.3733, 0.384], ["As", 0.3855, 0.1403, 0.3858], ["As", 0.1126, 0.8921, 0.3838], ["As", 0.3925, 0.6305, 0.3786], ["As", 0.6153, 0.3718, 0.3832], ["As", 0.8874, 0.1249, 0.3924], ["As", 0.6144, 0.8744, 0.3916], ["As", 0.8801, 0.6418, 0.3843], ["Ga", 0.9964, 0.2463, 0.343], ["In", 0.2555, 0.0089, 0.3418], ["Ga", 0.0005, 0.7568, 0.3412], ["In", 0.25, 0.4999, 0.3408], ["Ga", 0.5021, 0.2532, 0.3402], ["In", 0.753, 0.9992, 0.3456], ["Ga", 0.5075, 0.7586, 0.3408], ["In", 0.7536, 0.5019, 0.3425], ["As", 0.1151, 0.125, 0.2992], ["As", 0.385, 0.375, 0.2992], ["As", 0.1151, 0.625, 0.2992], ["As", 0.385, 0.875, 0.2992], ["As", 0.6151, 0.125, 0.2992], ["As", 0.885, 0.375, 0.2992], ["As", 0.6151, 0.625, 0.2992], ["As", 0.885, 0.875, 0.2992], ["Ga", 0.0, 0.0, 0.2564], ["In", 0.25, 0.25, 0.2564], ["Ga", 0.0, 0.5, 0.2564], ["In", 0.25, 0.75, 0.2564], ["Ga", 0.5, 0.0, 0.2564], ["In", 0.75, 0.25, 0.2564], ["Ga", 0.5, 0.5, 0.2564], ["In", 0.75, 0.75, 0.2564], ["As", 0.1151, 0.375, 0.2137], ["As", 0.385, 0.125, 0.2137], ["As", 0.1151, 0.875, 0.2137], ["As", 0.385, 0.625, 0.2137], ["As", 0.6151, 0.375, 0.2137], ["As", 0.885, 0.125, 0.2137], ["As", 0.6151, 0.875, 0.2137], ["As", 0.885, 0.625, 0.2137], ["Ga", 0.0, 0.25, 0.171], ["In", 0.25, 0.0, 0.171], ["Ga", 0.0, 0.75, 0.171], ["In", 0.25, 0.5, 0.171], ["Ga", 0.5, 0.25, 0.171], ["In", 0.75, 0.0, 0.171], ["Ga", 0.5, 0.75, 0.171], ["In", 0.75, 0.5, 0.171], ["As", 0.1151, 0.125, 0.1282], ["As", 0.385, 0.375, 0.1282], ["As", 0.1151, 0.625, 0.1282], ["As", 0.385, 0.875, 0.1282], ["As", 0.6151, 0.125, 0.1282], ["As", 0.885, 0.375, 0.1282], ["As", 0.6151, 0.625, 0.1282], ["As", 0.885, 0.875, 0.1282], ["Ga", 0.0076, 0.9866, 0.083], ["In", 0.249, 0.247, 0.0841], ["Ga", 0.0051, 0.4912, 0.0856], ["In", 0.2446, 0.7551, 0.0826], ["Ga", 0.5121, 0.9828, 0.0872], ["In", 0.7524, 0.2506, 0.086], ["Ga", 0.4962, 0.5037, 0.0854], ["In", 0.7558, 0.7468, 0.0857], ["As", 0.1154, 0.369, 0.0417], ["As", 0.3927, 0.1031, 0.0469], ["As", 0.1245, 0.8781, 0.0345], ["As", 0.3773, 0.6219, 0.0386], ["As", 0.6252, 0.3926, 0.0459], ["As", 0.886, 0.1194, 0.0446], ["As", 0.627, 0.8706, 0.042], ["As", 0.8855, 0.6141, 0.0437], ["Ga", 0.9862, 0.2475, 0.9975], ["In", 0.3636, 0.9941, 0.9819], ["Ga", 0.0021, 0.7292, 0.9998], ["In", 0.2247, 0.5108, 0.995], ["Ga", 0.5019, 0.2544, 0.0164], ["In", 0.7237, 0.0424, 0.9995], ["Ga", 0.5194, 0.7297, 0.9998], ["In", 0.7473, 0.5215, 0.9936], ["O", 0.961, 0.3822, 0.97], ["Ta", 0.3671, 0.4352, 0.5058], ["O", 0.5411, 0.9436, 0.8052], ["O", 0.804, 0.9995, 0.8151], ["Ta", 0.3217, 0.4726, 0.7443], ["Si", 0.8006, 0.9131, 0.6702], ["O", 0.3125, 0.4164, 0.5576], ["O", 0.2531, 0.9148, 0.6543], ["O", 0.2195, 0.9445, 0.9535], ["O", 0.1632, 0.0847, 0.5438], ["O", 0.0187, 0.0219, 0.7605], ["Ta", 0.7483, 0.658, 0.7887], ["O", 0.7502, 0.3064, 0.4796], ["O", 0.6081, 0.1774, 0.9019], ["O", 0.9594, 0.7204, 0.8923], ["Ta", 0.6331, 0.5048, 0.5548], ["O", 0.2224, 0.2468, 0.8363], ["Si", 0.3516, 0.3385, 0.9489], ["Ta", 0.8654, 0.3932, 0.4981], ["Ta", 0.3958, 0.0107, 0.7937], ["O", 0.9266, 0.6561, 0.5685], ["Si", 0.9151, 0.8293, 0.9177], ["O", 0.4039, 0.0746, 0.8448], ["O", 0.463, 0.406, 0.7118], ["Ta", 0.9461, 0.5077, 0.5914], ["O", 0.842, 0.1737, 0.7563], ["Si", 0.5476, 0.9209, 0.9338], ["O", 0.7217, 0.241, 0.613], ["O", 0.4552, 0.0228, 0.9244], ["O", 0.1093, 0.5003, 0.5896], ["Ta", 0.7029, 0.2531, 0.9406], ["Si", 0.5513, 0.9635, 0.6431], ["O", 0.3373, 0.7302, 0.6165], ["O", 0.2484, 0.3596, 0.6253], ["O", 0.0356, 0.3715, 0.8207], ["O", 0.7141, 0.6544, 0.894], ["Ta", 0.1109, 0.0343, 0.9333], ["Ta", 0.6924, 0.9096, 0.7876], ["O", 0.8663, 0.8858, 0.6296], ["O", 0.5994, 0.7551, 0.7615], ["O", 0.4735, 0.3921, 0.9352], ["O", 0.994, 0.9434, 0.9134], ["O", 0.2678, 0.9153, 0.5785], ["O", 0.6029, 0.1863, 0.9819], ["Ta", 0.4876, 0.2618, 0.7385], ["O", 0.3868, 0.4342, 0.4478], ["O", 0.5512, 0.0676, 0.6129], ["O", 0.6398, 0.6537, 0.6609], ["O", 0.9858, 0.9158, 0.4732], ["Ta", 0.1613, 0.3301, 0.7933], ["O", 0.9505, 0.3961, 0.6341], ["Ta", 0.5292, 0.4378, 0.8242], ["O", 0.4011, 0.4853, 0.8024], ["O", 0.5718, 0.6253, 0.587], ["O", 0.3745, 0.8761, 0.7594], ["O", 0.9705, 0.2618, 0.5009], ["O", 0.8144, 0.7508, 0.4862], ["O", 0.5956, 0.3574, 0.5627], ["Ta", 0.3064, 0.0684, 0.6682], ["Ta", 0.9582, 0.7785, 0.604], ["O", 0.2266, 0.3109, 0.4875], ["O", 0.8141, 0.4526, 0.8586], ["O", 0.2432, 0.4186, 0.9451], ["Ta", 0.4559, 0.7562, 0.7386], ["O", 0.7954, 0.8606, 0.8963], ["O", 0.8592, 0.6344, 0.826], ["Ta", 0.4878, 0.1307, 0.5053], ["O", 0.7582, 0.4678, 0.6786], ["O", 0.4585, 0.7483, 0.6857], ["O", 0.0491, 0.2472, 0.8874], ["O", 0.3694, 0.3065, 0.994], ["O", 0.4136, 0.6098, 0.9386], ["O", 0.5954, 0.1256, 0.4567], ["O", 0.9007, 0.6491, 0.6408], ["O", 0.7515, 0.5078, 0.5194], ["O", 0.8628, 0.015, 0.6928], ["O", 0.5004, 0.5117, 0.5196], ["Ta", 0.7615, 0.1273, 0.7141], ["Si", 0.1977, 0.3935, 0.5828], ["Ta", 0.5818, 0.2141, 0.5922], ["O", 0.8041, 0.806, 0.7718], ["Ta", 0.5377, 0.5371, 0.9273], ["O", 0.3839, 0.0965, 0.5484], ["O", 0.5372, 0.5213, 0.872], ["O", 0.6835, 0.7815, 0.8325], ["O", 0.4517, 0.9997, 0.6743], ["Si", 0.1308, 0.1708, 0.8606], ["O", 0.3461, 0.2257, 0.9206], ["O", 0.2496, 0.5489, 0.5011], ["O", 0.9326, 0.4184, 0.5493], ["O", 0.8187, 0.1837, 0.9679], ["O", 0.6406, 0.5413, 0.8013], ["O", 0.434, 0.528, 0.6438], ["O", 0.9448, 0.8649, 0.5569], ["Ta", 0.9201, 0.096, 0.799], ["O", 0.4695, 0.8497, 0.9665], ["O", 0.9132, 0.8014, 0.9634], ["O", 0.106, 0.216, 0.7604], ["O", 0.4256, 0.0103, 0.4748], ["O", 0.4817, 0.2984, 0.625], ["O", 0.8588, 0.5654, 0.9434], ["O", 0.6061, 0.1397, 0.5419], ["O", 0.7981, 0.7942, 0.6923], ["O", 0.6838, 0.4112, 0.9489], ["Ta", 0.3746, 0.3828, 0.6579], ["O", 0.2752, 0.1079, 0.6157], ["Si", 0.6902, 0.7867, 0.8796], ["O", 0.1313, 0.2966, 0.5592], ["O", 0.7881, 0.6063, 0.7374], ["O", 0.8727, 0.2264, 0.827], ["Ta", 0.1188, 0.2105, 0.51], ["O", 0.992, 0.4797, 0.8994], ["O", 0.5728, 0.8366, 0.897], ["O", 0.685, 0.0039, 0.7445], ["O", 0.4396, 0.2791, 0.5003], ["O", 0.8223, 0.2395, 0.6799], ["O", 0.8174, 0.2688, 0.9002], ["O", 0.2593, 0.7592, 0.4737], ["O", 0.0746, 0.1451, 0.9683], ["O", 0.236, 0.0403, 0.7834], ["O", 0.0501, 0.0948, 0.8324], ["O", 0.1943, 0.0704, 0.7087], ["Si", 0.271, 0.0518, 0.5709], ["O", 0.6133, 0.2033, 0.7109], ["Ta", 0.949, 0.8003, 0.5059], ["Ta", 0.9192, 0.3298, 0.8655], ["O", 0.193, 0.0814, 0.8891], ["O", 0.1135, 0.7866, 0.6138], ["Ta", 0.8014, 0.3586, 0.6438], ["O", 0.1816, 0.4774, 0.7705], ["O", 0.0634, 0.6885, 0.5037], ["O", 0.2631, 0.4566, 0.6948], ["Ta", 0.457, 0.1711, 0.8855], ["Si", 0.2475, 0.8347, 0.6163], ["O", 0.5602, 0.3217, 0.7808], ["Ta", 0.8631, 0.5901, 0.8826], ["O", 0.7687, 0.4715, 0.5985], ["O", 0.1186, 0.1197, 0.4628], ["O", 0.6747, 0.9695, 0.6648], ["O", 0.4449, 0.1133, 0.7583], ["O", 0.5377, 0.8422, 0.6226], ["O", 0.6092, 0.5924, 0.4482], ["O", 0.9351, 0.4733, 0.4599], ["O", 0.3731, 0.6279, 0.7484], ["O", 0.3253, 0.3138, 0.7623], ["O", 0.6136, 0.6269, 0.9719], ["O", 0.3657, 0.2203, 0.685], ["Si", 0.1804, 0.6508, 0.4809], ["Ta", 0.7791, 0.6347, 0.6824], ["O", 0.1374, 0.6125, 0.437], ["Si", 0.141, 0.0804, 0.7522], ["O", 0.0698, 0.5895, 0.9698], ["Ta", 0.49, 0.6829, 0.632], ["Si", 0.9822, 0.499, 0.9477], ["O", 0.4806, 0.3, 0.8542], ["O", 0.6645, 0.9642, 0.9509]]}, "definitions": "The barrier for holes is the channel's valence edge less the insulator's, and that for electrons is the insulator's conduction edge less the channel's. By our own rule, the glass's valence edge passes over one filled level for every 20 anions, which in oxides usually puts it 0.2 to 0.7 eV under the highest, and with nitrogen can put it further. Its conduction edge passes over up to as many empty levels that are spread over fewer than ten atoms.", "run_times": ["r²SCAN and HSE06 on the channel's crystal in our DFT code (8 atoms): 279 s on 16 vCPUs (AMD EPYC).", "melt, quench and vibrations of the glass with PET-MAD, 6 runs (104 atoms): 1,249 to 1,874 s each on 4 vCPUs (AMD EPYC, Intel Xeon).", "r²SCAN relaxation of the glass in our DFT code, 6 runs (104 atoms): 142 to 403 s each on 16 vCPUs (AMD EPYC, Intel Xeon).", "levels of the glass in our DFT code, once with HSE06 and twice with dielectric-dependent PBE0, 6 runs (104 atoms): 232 to 567 s each on 16 vCPUs (AMD EPYC, Intel Xeon).", "melt and quench of the insulator on the channel with PET-MAD, 10 runs (244 atoms): 853 to 1,326 s each on 16 vCPUs (AMD EPYC, Intel Xeon).", "r²SCAN relaxation of the stack in our DFT code, 10 runs (244 atoms): 240 to 508 s each on 16 vCPUs (AMD EPYC, Intel Xeon)."]}